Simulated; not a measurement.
{"formula": "ZnSnP2", "space_group": "I-42d", "property": "point defect", "of": {"defect": "Al on Zn's site"}, "method": {"name": "r²SCAN supercell at one k-point, searched from several starting structures in PBEsol, corrected for its size, and set against HSE06's band edges", "program": "VASP 6.6.1, with our DFT code for the band edges and the permittivity, and pydefect 0.10.1 for the correction", "known_error": "Twenty donors' levels were 0.15 eV from measured ones on average, but the seven deeper than 0.1 eV were 0.4 off and the worst 1.4; formation energies were 0.5 eV off for Schottky and Frenkel pairs, nearly all in halides, and a like calculation of neutral oxygen vacancies was 0.8 eV off."}, "notes": ["Charges from +1 to −1 were calculated, in a supercell of 48 atoms whose images lie 10.6 Å apart. There, at one mean-value k-point, away from Γ, VASP relaxed six defect structures with PBEsol, and then, with r²SCAN, the best at each charge that the defect held. A relaxation stops, often at its first step in the second functional, once it is predicted to gain under 4 meV more in the first or 8 meV in the second, and that gain is counted. One that runs out of steps may have up to 50 meV left. The size correction (after Kumagai and Oba) uses a static permittivity of 12.7 to 13.0 by axis.", "Only the nearest neighbours are listed, so longer bonds may be left out.", "The remaining notes are on the crystal's structure and ground state.", "The gap in r²SCAN is typically 20 to 30% too narrow, by our tests."], "caution": "Some of these results are doubtful; see the notes after them.", "values": {"host_band_gap_eV": 1.67, "stable_charges": [1, 0], "transition_levels": [{"charges": "+1/0", "above_valence_band_eV": 1.66, "below_conduction_band_eV": 0.01, "kind": "shallow donor"}], "formation_energy_with_fermi_level_at_valence_band_top_eV": {"+1": -0.63, "0": 1.03}, "formation_energy_with_fermi_level_in_mid_gap_eV": 0.21, "growth_for_these_energies": {"favours_the_defect": "most", "chemical_potentials_from_elements_at_0_K_eV": {"Al": -1.39, "Zn": -0.89}, "in_equilibrium_with": ["solid AlP from the Materials Project", "solid SnP from our own calculations"]}}, "structure": {"cell": {"a": 5.65, "c": 11.325}, "sites": [["Zn", "4a", 0, 0, 0], ["Sn", "4b", 0, 0, 0.5], ["P", "8d", 0.2283, 0.25, 0.125]], "relaxed_in": "r²SCAN", "starting_structure": "a calculated one from the Materials Project"}, "ground_state": {"method": "r²SCAN", "program": "our DFT code", "energy_above_hull_meV_per_atom": 0, "magnetic_order": "none"}, "notes_on_the_results": {"notes": ["Aligned by the mean electrostatic potential, HSE06's valence-band top lies 0.28 eV below r²SCAN's, and its conduction-band bottom 0.14 eV above r²SCAN's, whose gap is 1.25 eV with the supercell's settings. These values leave out spin–orbit coupling, which narrows the ground state's gap by 0.02 eV. Unless it is said below, a deep level stays put while those edges move, so its depth changes by that edge's shift.", "The level (+1/0) is shallow: no deeper state of its electron was found by a search that began in PBEsol, and a hydrogen-like model with a calculated band mass of 0.12 free-electron masses binds it by roughly 0.01 eV.", "At a charge of +1, it has 4 P at 2.40 Å, where Zn had 4 P at 2.38 Å.", "At a charge of −1 the extra electrons spread widely from each of the search's usual starting structures that settled in PBEsol, whose conduction band lies too low. So two distorted starting structures were relaxed again at a k-point where that band lies 0.31 eV higher. None gave a settled structure with those electrons localised in the gap. A DX centre isn't ruled out.", "With the Fermi level less than 0.63 eV above the valence-band top its energy is below zero, so it would form until it had pushed the Fermi level back."]}, "run_times": {"this_property": ["Our DFT code, r²SCAN single point (8 atoms, 75 k-points): 4 s on 4 vCPUs (AMD EPYC 9R45).", "Our DFT code, HSE06 single point with band energies (8 atoms, 75 k-points, bands at 2 k-points): 29 s on 16 vCPUs (AMD EPYC).", "Our DFT code, r²SCAN single point with band energies (8 atoms, 5×5×5 k-mesh, bands at 4 k-points): 10 s on 4 vCPUs (AMD EPYC).", "Our DFT code, r²SCAN DFPT Γ-point phonons, permittivity and Born charges with their ground state (8 atoms, 147 k-points, 8×8×8 k-mesh for the density and further k-points of its own for the field's response): 30 s on 16 vCPUs (AMD EPYC).", "pydefect, finite-size charge corrections, 5 runs: 2 s each on 4 vCPUs (AMD EPYC), summing to 10 s.", "Its runs, timed or not, include those on the perfect crystal, and any on an element, but not those behind its hull of competing phases."]}}